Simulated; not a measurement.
{"formula": "Sn2P2S6", "space_group": "Pc", "property": "relaxed structure and ground state", "method": {"name": "B3LYP", "program": "dft", "in_general": "The crystal is relaxed with density functional theory in a plane-wave PAW code, using B3LYP, a hybrid functional that was fitted to molecules, with a fifth of exact exchange, with spin. DFT starts from a learned potential's guess (PET-MAD or PET-OMat) where that lies near the starting structure, and from the starting structure too where the guess goes far. A few collinear magnetic orders are tried wherever a moment survives, and the relaxation keeps the starting symmetry unless such an order lowers it. All this is at 0 K, for perfectly ordered crystals, without zero-point energy, spin–orbit coupling, a Hubbard U or long-range dispersion forces. Here r²SCAN relaxes each crystal first and searches its magnetic orders. B3LYP then relaxes it again on a coarser k-mesh, and its energy is corrected to the usual mesh by the change that r²SCAN shows between the two. In HSE06, where we tested it, that leaves an error of about 2 meV per atom in an insulator, and up to 20 in a metal. Where both functionals give a crystal no moments and a gap of over 0.15 eV, and r²SCAN shows that the coarser mesh displaces its structure, that is corrected in the same way."}, "notes": ["Its formula, as written here, counts as 2 formula units."], "structure": {"cell": {"a": 6.822, "b": 11.459, "c": 13.97, "beta": 123.8}, "sites": [["Sn", "2a", 0, 0.0569, 0], ["Sn", "2a", 0.5816, 0.2111, 0.5967], ["P", "2a", 0.1996, 0.2252, 0.6819], ["P", "2a", 0.3831, 0.0559, 0.7731], ["S", "2a", 0.1214, 0.0643, 0.2183], ["S", "2a", 0.4642, 0.663, 0.2169], ["S", "2a", 0.5986, 0.0175, 0.718], ["S", "2a", 0.5599, 0.0812, 0.9463], ["S", "2a", 0.9982, 0.1808, 0.5106], ["S", "2a", 1.0217, 0.2855, 0.7499]], "relaxed_in": "B3LYP", "starting_structure": "a measured one from the Crystallography Open Database", "before_relaxation": {"space_group": "Pc", "cell": {"a": 6.513, "b": 7.488, "c": 11.31, "beta": 124}, "sites": [["Sn", "2a", 0, 0.1144, 0], ["Sn", "2a", 0.4363, 0.3755, 0.5009], ["P", "2a", 0.0682, 0.3608, 0.6566], ["P", "2a", 0.322, 0.1447, 0.7904], ["S", "2a", 0.0979, 0.052, 0.278], ["S", "2a", 0.2975, 0.4483, 0.1672], ["S", "2a", 0.4813, 0.0633, 0.6877], ["S", "2a", 0.5606, 0.2437, 0.9879], ["S", "2a", 0.8361, 0.2511, 0.4628], ["S", "2a", 0.8992, 0.4462, 0.7518]]}}, "values": {"volume_Å3_per_atom": 45.38, "density_g_per_cm3": 1.8, "formation_energy_eV_per_atom": -0.385, "band_gap_eV": 3.87, "least_direct_gap_eV": 3.87, "magnetic_order": "none"}, "measured": ["The calculation began from the structure of COD 7222638 (Zeitschrift für Naturforschung B 29, 312, 1974)."], "notes_on_the_results": {"notes": ["Relaxed Sn₂P₂S₆ (its formula unit is taken as SnPS₃): space group Pc, 20 atoms in the primitive cell, 45.38 Å³ per atom, 1.80 g/cm³", "Neighbours: Sn1 and Sn2 have 3 S at 2.65 to 2.76 Å [SnS₃ trigonal pyramid]. P1 and P2 have 3 S at 2.03 to 2.05 Å and 1 P at 2.28 Å. S1, S2, S3, S4, S5 and S6 have 1 P at 2.03 to 2.05 Å and 1 Sn at 2.65 to 2.76 Å (P–S–Sn 93 to 107°).", "The strongest bonds, judged by their lengths, form layers, and the shortest contact between those is S–S at 6.63 Å.", "DFT ends in this structure both from the starting structure and from a learned potential's guess. Those two relaxations were in r²SCAN, from whose result B3LYP went on.", "Formation energy: −0.385 eV per atom, from grey Sn (space group Fd-3m), black P (space group Cmce; measured enthalpies usually start from red P or else from white P, which lies higher) and orthorhombic S₈ (space group Fddd).", "Magnetism: no moments.", "r²SCAN had relaxed the crystal to 24.68 Å³ per atom.", "Band gap (B3LYP): 3.87 eV, direct, at the zone-boundary point k = (0.5, 0, −1). On this structure r²SCAN's gap is 2.95 eV, and direct. Here k is in the reciprocal axes of the conventional cell."]}, "run_times": {"this_calculation": ["r²SCAN single point, 3 runs (20 atoms): from 15 s (6 k-points) to 38 s (24 k-points, spin-polarised) on 4 vCPUs, summing to 85 s.", "r²SCAN single point (20 atoms, 54 k-points): 12 s on 16 vCPUs (AMD EPYC).", "r²SCAN relaxation, 3 runs (20 atoms): from 14 s (72 k-points, 2 steps) to 17 s (24 k-points, 9 steps) on 16 vCPUs (AMD EPYC), summing to 46 s.", "B3LYP relaxation, 2 runs (20 atoms): 79 s (6 k-points, 2 steps) and 4.2 min (12 k-points, 24 steps) on 16 vCPUs.", "r²SCAN single point with band energies, 2 runs (20 atoms, 12 k-points): 22 s (bands at 34 k-points) and 33 s (bands at 56 k-points) on 16 vCPUs.", "B3LYP single point with band energies (20 atoms, 12 k-points, bands at 3 k-points): 65 s on 32 vCPUs (Intel Xeon).", "Together these used 2.7 vCPU-hours."]}}